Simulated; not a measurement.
{"material": "Bi on c-BN(001)", "family": "contacts to nitride semiconductors", "design": {"semiconductor": "c-BN", "face": "(001)", "contact": "Bi"}, "name": "Bi on c-BN(001)", "semiconductor": "c-BN", "semiconductor_face": "(001)", "contact": "Bi", "contact_structure": "arsenic type", "contact_space_group": "R-3m", "spin": "none, so any magnetic order is left out", "terminating_element": null, "segregated_element": null, "method": "Periodic cells of alternating semiconductor and contact, each with two interfaces and its own orientation of the contact, which takes the strain. The learned potential PET-MAD chose each cell's endings and arrangement. Our DFT code then relaxed all but the semiconductor's middle in r²SCAN (PAW, 480 eV). A barrier joins r²SCAN's Fermi level to the bulk's HSE06 band edges through the electrostatic potential in that middle, with spin–orbit coupling in the valence edge. It and the interface energy are means of the cell's two interfaces. The interface energy is against the bulk semiconductor and the strained contact, whose strain energy is the learned potential's, at the chemical potentials given, which are in the middle of any range that is left free, and against the pure element for any added atoms. That with no reservoir has each cell at the potentials that favour it least, of those that the two crystals allow. A relaxation has settled once its forces are under 0.12 eV/Å and the next step promises under 0.03 eV, or once they are under 0.35 eV/Å and two steps have gained under 0.03 eV.", "check_against_measurements": {"summary": "This method failed its comparison with measurements on such contacts. Against published electron barriers of 13 contacts on GaN and AlN, it was 1.16 eV off (root mean square), though studies of n-type and p-type layers differ by more than that among themselves. Within one study, the difference between two contacts was 1.00 eV off, which is worse than the 0.42 eV of predicting none. AlGaN₂, BN, most compounds and interface energies are unchecked. That comparison came before the search was made to favour stoichiometric faces, and a rerun of most of its cases was still worse than predicting none. The calculated gaps of GaN and AlN are 3.15 and 5.61 eV, against a measured 3.43 (Liu et al., MRS Proceedings) and 6.02 (Physical Review B 82, 075208, 2010). So these values are this method's, and aren't known to be a real contact's.", "properties": {}}, "notes": ["every interface is clean and at 0 K; the search lets the outer 3 to 4 Å of each crystal mix, which for a reactive metal can take up most or all of the contact, as that may be only 11 Å thick", "the search is short and can miss the lowest arrangement, and the barriers have no image lowering or band bending", "the k-mesh is shifted to leave out the zone's centre, so states at a band's very edge aren't sampled; a negative barrier means that the Fermi level lies in the band, and its size is rough", "VASP supplied the band edges' small steps from the k-mesh to the true extrema, and the spin–orbit shift", "in choosing the cells, any more or less N than a stoichiometric face has was priced at whichever end of the semiconductor's range of chemical potentials favours it least"], "electron_barrier_eV": 3.03, "hole_barrier_eV": 2.75, "hse06_band_gap_eV": 5.78, "interface_energy_J_per_m2": 5.19, "interface_energy_with_no_reservoir_J_per_m2": 5.19, "values_are": "means over the cells", "cells_without_a_result": 0, "barrier_standard_error_eV": 0.24, "barrier_standard_error_is": "from the difference between a cell's two interfaces", "chemical_potentials_against_the_elements_eV": {"B": -1.32, "N": -1.32, "Bi": 0.0}, "cells": [{"contact_face": "(11-23)", "contact_strains_percent": [5.8, 0.0], "area_angstrom2": 39.2, "formula": "B66Bi15N66", "electron_barrier_eV": 3.1, "hole_barrier_eV": 2.68, "interface_energy_J_per_m2": 5.16, "rough_electron_barriers_at_the_semiconductors_upper_and_lower_faces_from_the_field_in_its_middle_eV": [2.67, 3.53], "k_mesh": [6, 4, 1], "largest_force_eV_per_angstrom": 0.339, "relaxation_settled": true, "thickest_mixed_layer_angstrom": 0.0, "contact_atoms": 15, "contact_atoms_over_3.6_angstrom_from_the_semiconductors": 10, "structure_from_the_learned_potential": {"lattice_angstrom": [[-5.11, 0.0, 0.0], [-2.555, -7.665, 0.0], [1.08, 1.985, 35.019]], "species": ["Bi", "Bi", "Bi", "N", "N", "N", "B", "B", "B", "B", "B", "B", "N", "N", "N", "N", "N", "N", "B", "B", "B", "B", "B", "B", "N", "N", "N", "N", "N", "N", "B", "B", "B", "B", "B", "B", "N", "N", "N", "N", "N", "N", "B", "B", "B", "B", "B", "B", "N", "N", "N", "N", "N", "N", "B", "B", "B", "B", "B", "B", "N", "N", "N", "N", "N", "N", "B", "B", "B", "B", "B", "B", "N", "N", "N", "N", "N", "N", "B", "B", "B", "B", "B", "B", "N", "N", "N", "N", "N", "N", "B", "B", "B", "B", "B", "B", "N", "N", "N", "N", "N", "N", "B", "B", "B", "B", "B", "B", "N", "N", "N", "N", "N", "N", "B", "B", "B", "B", "B", "B", "N", "N", "N", "N", "N", "N", "B", "B", "B", "B", "B", "B", "N", "N", "N", "Bi", "Bi", "Bi", "Bi", "Bi", "Bi", "Bi", "Bi", "Bi", "Bi", "Bi", "Bi"], "cartesian_positions_angstrom": [[-5.423, -6.266, -12.674], [-5.308, -0.172, -11.623], [-2.563, -3.542, -10.6], [-2.541, -1.372, -9.958], [-5.098, -1.415, -9.924], [-2.569, -6.259, -9.878], [-1.272, -1.339, -9.16], [-3.817, -1.323, -9.176], [-5.994, -3.825, -8.932], [-4.247, -3.821, -8.925], [-3.58, -6.372, -8.869], [-6.65, -6.376, -8.88], [-3.856, -7.644, -8.149], [-6.366, -7.648, -8.157], [-3.876, -5.118, -8.109], [-1.251, -2.56, -8.094], [-6.358, -5.121, -8.11], [-3.855, -2.56, -8.102], [-2.554, -2.566, -7.247], [-2.558, 0.005, -7.23], [-5.11, -0.008, -7.212], [-5.108, -2.531, -7.19], [-2.558, -5.081, -7.186], [-5.115, -5.143, -7.159], [-2.556, -1.275, -6.334], [-2.557, -6.385, -6.313], [-2.557, -3.827, -6.313], [-5.109, -1.258, -6.307], [-5.11, -3.838, -6.294], [-5.114, -6.402, -6.29], [-3.825, -1.269, -5.415], [-6.389, -6.389, -5.396], [-3.828, -3.832, -5.4], [-1.284, -1.272, -5.416], [-6.391, -3.83, -5.404], [-3.836, -6.39, -5.396], [-3.834, -2.549, -4.515], [-1.278, -2.552, -4.516], [-6.387, -7.664, -4.507], [-3.826, -5.11, -4.504], [-6.397, -5.108, -4.507], [-3.835, -7.666, -4.51], [-5.112, -5.111, -3.61], [-5.111, -2.552, -3.61], [-2.555, -5.11, -3.599], [-2.554, -2.554, -3.611], [-2.555, 0.001, -3.605], [-0.001, -0.002, -3.607], [-5.11, -3.832, -2.71], [-5.11, -1.278, -2.71], [-2.555, -3.832, -2.71], [-2.555, -1.278, -2.71], [-5.11, -6.387, -2.71], [-2.555, -6.387, -2.71], [-3.832, -6.387, -1.807], [-3.832, -3.832, -1.807], [-6.387, -6.387, -1.807], [-1.278, -3.832, -1.807], [-1.278, -1.278, -1.807], [-3.832, -1.278, -1.807], [-3.832, -5.11, -0.903], [-3.832, -2.555, -0.903], [-6.387, -5.11, -0.903], [-1.278, -2.555, -0.903], [-1.278, 0.0, -0.903], [-3.832, 0.0, -0.903], [0.0, 0.0, 0.0], [-2.555, -5.11, 0.0], [-2.555, 0.0, 0.0], [-5.11, -5.11, 0.0], [-5.11, -2.555, 0.0], [-2.555, -2.555, 0.0], [-2.555, -6.387, 0.903], [-2.555, -3.832, 0.903], [-5.11, -6.387, 0.903], [-5.11, -3.832, 0.903], [-5.11, -1.278, 0.903], [-2.555, -1.278, 0.903], [-3.832, -1.278, 1.807], [-6.387, -6.387, 1.807], [-1.278, -1.278, 1.807], [-3.832, -6.387, 1.807], [-3.832, -3.832, 1.807], [-1.278, -3.832, 1.807], [-3.832, 0.0, 2.71], [-6.387, -5.11, 2.71], [-1.278, 0.0, 2.71], [-3.832, -5.11, 2.71], [-3.832, -2.555, 2.71], [-1.278, -2.555, 2.71], [-2.554, -2.556, 3.603], [-2.555, 0.003, 3.603], [-5.11, -2.553, 3.604], [0.002, 0.007, 3.602], [-2.555, -5.11, 3.603], [-5.109, -5.109, 3.604], [-2.553, -3.837, 4.509], [-2.556, -1.274, 4.505], [-5.11, -1.269, 4.504], [-5.109, -3.835, 4.509], [-2.557, -6.384, 4.516], [-5.11, -6.387, 4.514], [-3.83, -3.831, 5.395], [-1.276, -1.268, 5.39], [-3.833, -1.274, 5.393], [-1.275, -3.834, 5.397], [-6.387, -6.38, 5.41], [-3.833, -6.385, 5.411], [-1.275, -2.547, 6.285], [-3.833, -2.554, 6.294], [-3.83, -5.11, 6.319], [-6.39, -7.659, 6.317], [-1.277, -0.0, 6.322], [-6.383, -5.106, 6.33], [-2.53, -2.559, 7.17], [-5.135, -2.554, 7.176], [-2.569, -0.018, 7.2], [-2.566, -5.077, 7.21], [-5.087, -5.077, 7.215], [-5.1, -0.023, 7.211], [-2.551, -3.824, 8.101], [-2.572, -1.261, 8.112], [-5.121, -1.273, 8.125], [-5.108, -3.819, 8.124], [-5.096, -6.395, 8.155], [-2.544, -6.384, 8.167], [-3.844, -1.705, 8.727], [-3.821, -3.416, 8.821], [-6.366, -6.097, 8.934], [-3.82, -6.677, 8.954], [-6.362, -3.788, 9.135], [-1.331, -1.307, 9.17], [-6.374, -5.099, 9.893], [-3.877, -7.643, 9.958], [-1.318, -2.557, 9.963], [-3.137, -3.032, 11.23], [-4.938, -0.303, 11.618], [-6.12, -5.238, 12.083], [-1.824, -1.125, 13.868], [-4.807, -3.095, 14.768], [-6.812, -5.198, 15.775], [-4.656, -7.224, 16.552], [-4.122, -1.655, 17.62], [-2.03, -3.731, 18.457], [-4.004, -5.736, 19.652], [-4.388, -0.071, 20.54], [-1.316, -2.123, 21.398]]}, "structure_relaxed_in_r2scan": {"lattice_angstrom": [[-5.11, 0.0, 0.0], [-2.555, -7.665, 0.0], [1.347, 2.057, 35.071]], "species": ["Bi", "Bi", "Bi", "N", "N", "N", "B", "B", "B", "B", "B", "B", "N", "N", "N", "N", "N", "N", "B", "B", "B", "B", "B", "B", "N", "N", "N", "N", "N", "N", "B", "B", "B", "B", "B", "B", "N", "N", "N", "N", "N", "N", "B", "B", "B", "B", "B", "B", "N", "N", "N", "N", "N", "N", "B", "B", "B", "B", "B", "B", "N", "N", "N", "N", "N", "N", "B", "B", "B", "B", "B", "B", "N", "N", "N", "N", "N", "N", "B", "B", "B", "B", "B", "B", "N", "N", "N", "N", "N", "N", "B", "B", "B", "B", "B", "B", "N", "N", "N", "N", "N", "N", "B", "B", "B", "B", "B", "B", "N", "N", "N", "N", "N", "N", "B", "B", "B", "B", "B", "B", "N", "N", "N", "N", "N", "N", "B", "B", "B", "B", "B", "B", "N", "N", "N", "Bi", "Bi", "Bi", "Bi", "Bi", "Bi", "Bi", "Bi", "Bi", "Bi", "Bi", "Bi"], "cartesian_positions_angstrom": [[-5.476, -6.22, -12.74], [-5.333, -0.13, -11.564], [-2.564, -3.538, -10.628], [-2.54, -1.354, -9.959], [-5.095, -1.426, -9.934], [-2.585, -6.244, -9.884], [-1.268, -1.354, -9.16], [-3.821, -1.33, -9.171], [-5.984, -3.823, -8.953], [-4.246, -3.813, -8.944], [-3.593, -6.363, -8.863], [-6.655, -6.376, -8.886], [-3.844, -7.648, -8.164], [-6.375, -7.645, -8.164], [-3.875, -5.111, -8.111], [-1.259, -2.562, -8.11], [-6.357, -5.126, -8.123], [-3.851, -2.556, -8.105], [-2.554, -2.566, -7.262], [-2.553, 0.003, -7.254], [-5.114, -0.007, -7.229], [-5.115, -2.524, -7.214], [-2.556, -5.08, -7.204], [-5.116, -5.139, -7.179], [-2.564, -1.271, -6.338], [-2.551, -6.384, -6.316], [-2.557, -3.829, -6.316], [-5.11, -1.256, -6.316], [-5.116, -3.834, -6.309], [-5.113, -6.402, -6.304], [-3.831, -1.269, -5.424], [-6.384, -6.39, -5.404], [-3.843, -3.832, -5.423], [-1.288, -1.266, -5.432], [-6.385, -3.828, -5.418], [-3.834, -6.39, -5.41], [-3.832, -2.554, -4.522], [-1.282, -2.545, -4.522], [-6.39, -7.666, -4.505], [-3.837, -5.106, -4.513], [-6.382, -5.105, -4.51], [-3.832, -7.664, -4.51], [-5.109, -5.11, -3.609], [-5.112, -2.553, -3.62], [-2.555, -5.111, -3.618], [-2.558, -2.553, -3.619], [-2.554, 0.001, -3.613], [-0.002, -0.002, -3.611], [-5.11, -3.832, -2.71], [-5.11, -1.278, -2.71], [-2.555, -3.832, -2.71], [-2.555, -1.278, -2.71], [-5.11, -6.387, -2.71], [-2.555, -6.387, -2.71], [-3.832, -6.387, -1.807], [-3.832, -3.832, -1.807], [-6.387, -6.387, -1.807], [-1.278, -3.832, -1.807], [-1.278, -1.278, -1.807], [-3.832, -1.278, -1.807], [-3.832, -5.11, -0.903], [-3.832, -2.555, -0.903], [-6.387, -5.11, -0.903], [-1.278, -2.555, -0.903], [-1.278, 0.0, -0.903], [-3.832, 0.0, -0.903], [0.0, 0.0, 0.0], [-2.555, -5.11, 0.0], [-2.555, 0.0, 0.0], [-5.11, -5.11, 0.0], [-5.11, -2.555, 0.0], [-2.555, -2.555, 0.0], [-2.555, -6.387, 0.903], [-2.555, -3.832, 0.903], [-5.11, -6.387, 0.903], [-5.11, -3.832, 0.903], [-5.11, -1.278, 0.903], [-2.555, -1.278, 0.903], [-3.832, -1.278, 1.807], [-6.387, -6.387, 1.807], [-1.278, -1.278, 1.807], [-3.832, -6.387, 1.807], [-3.832, -3.832, 1.807], [-1.278, -3.832, 1.807], [-3.832, 0.0, 2.71], [-6.387, -5.11, 2.71], [-1.278, 0.0, 2.71], [-3.832, -5.11, 2.71], [-3.832, -2.555, 2.71], [-1.278, -2.555, 2.71], [-2.555, -2.544, 3.605], [-2.556, 0.009, 3.614], [-5.11, -2.547, 3.608], [0.0, 0.004, 3.613], [-2.555, -5.104, 3.613], [-5.11, -5.102, 3.608], [-2.558, -3.824, 4.511], [-2.555, -1.269, 4.516], [-5.11, -1.27, 4.52], [-5.108, -3.83, 4.515], [-2.555, -6.383, 4.526], [-5.113, -6.376, 4.525], [-3.832, -3.817, 5.412], [-1.278, -1.259, 5.411], [-3.832, -1.274, 5.414], [-1.278, -3.822, 5.405], [-6.388, -6.372, 5.431], [-3.834, -6.374, 5.427], [-1.274, -2.54, 6.293], [-3.831, -2.547, 6.307], [-3.833, -5.096, 6.332], [-6.386, -7.655, 6.328], [-1.282, 0.011, 6.335], [-6.382, -5.09, 6.335], [-2.523, -2.561, 7.198], [-5.138, -2.56, 7.207], [-2.57, -0.004, 7.234], [-2.565, -5.063, 7.235], [-5.091, -5.062, 7.241], [-5.102, -0.018, 7.232], [-2.542, -3.808, 8.107], [-2.571, -1.26, 8.122], [-5.136, -1.274, 8.135], [-5.103, -3.809, 8.14], [-5.1, -6.382, 8.166], [-2.541, -6.38, 8.168], [-3.854, -1.707, 8.731], [-3.815, -3.417, 8.898], [-6.373, -6.104, 8.946], [-3.819, -6.643, 8.956], [-6.362, -3.784, 9.138], [-1.358, -1.306, 9.198], [-6.387, -5.1, 9.901], [-3.887, -7.624, 9.948], [-1.329, -2.562, 9.987], [-3.159, -3.146, 11.233], [-4.971, -0.344, 11.585], [-6.06, -5.265, 12.06], [-1.958, -1.024, 13.874], [-4.9, -3.026, 14.552], [-6.807, -5.101, 15.755], [-4.594, -7.084, 16.506], [-4.027, -1.538, 17.566], [-1.907, -3.612, 18.421], [-3.844, -5.649, 19.675], [-4.223, -0.042, 20.363], [-1.118, -2.064, 21.467]]}}, {"contact_face": "(10-11)", "contact_strains_percent": [6.4, -6.4], "area_angstrom2": 39.2, "formula": "B54Bi15N54", "electron_barrier_eV": 2.97, "hole_barrier_eV": 2.82, "interface_energy_J_per_m2": 5.22, "rough_electron_barriers_at_the_semiconductors_upper_and_lower_faces_from_the_field_in_its_middle_eV": [2.75, 3.19], "k_mesh": [6, 4, 1], "largest_force_eV_per_angstrom": 0.28, "relaxation_settled": true, "thickest_mixed_layer_angstrom": 0.0, "contact_atoms": 15, "contact_atoms_over_3.6_angstrom_from_the_semiconductors": 9, "structure_from_the_learned_potential": {"lattice_angstrom": [[5.11, 0.0, 0.0], [0.0, 7.665, 0.0], [1.04, -0.414, 31.296]], "species": ["Bi", "Bi", "Bi", "Bi", "N", "N", "N", "B", "B", "B", "B", "B", "B", "N", "N", "N", "N", "N", "N", "B", "B", "B", "B", "B", "B", "N", "N", "N", "N", "N", "N", "B", "B", "B", "B", "B", "B", "N", "N", "N", "N", "N", "N", "B", "B", "B", "B", "B", "B", "N", "N", "N", "N", "N", "N", "B", "B", "B", "B", "B", "B", "N", "N", "N", "N", "N", "N", "B", "B", "B", "B", "B", "B", "N", "N", "N", "N", "N", "N", "B", "B", "B", "B", "B", "B", "N", "N", "N", "N", "N", "N", "B", "B", "B", "B", "B", "B", "N", "N", "N", "N", "N", "N", "B", "B", "B", "B", "B", "B", "N", "N", "N", "Bi", "Bi", "Bi", "Bi", "Bi", "Bi", "Bi", "Bi", "Bi", "Bi", "Bi"], "cartesian_positions_angstrom": [[0.376, 5.955, -11.39], [1.284, 2.93, -10.364], [3.853, 1.266, -9.906], [3.832, 5.031, -8.849], [1.285, 2.528, -8.162], [3.841, 2.688, -8.158], [3.836, 7.546, -8.054], [2.541, 2.591, -7.374], [0.028, 2.592, -7.37], [0.372, 5.11, -7.147], [2.807, 7.653, -7.053], [2.126, 5.116, -7.097], [4.859, 7.653, -7.047], [0.014, 1.27, -6.346], [2.542, 1.268, -6.345], [2.534, 3.841, -6.33], [0.022, 3.828, -6.321], [2.51, 6.397, -6.299], [0.037, 6.401, -6.292], [3.835, 3.843, -5.459], [1.278, 1.278, -5.423], [3.834, 1.294, -5.399], [1.273, 3.804, -5.403], [3.833, 6.364, -5.38], [1.271, 6.418, -5.35], [3.83, 2.559, -4.53], [3.83, 7.666, -4.51], [3.83, 5.104, -4.517], [1.278, 2.542, -4.512], [1.275, 5.107, -4.505], [1.278, 0.018, -4.493], [2.554, 0.005, -3.595], [2.554, 2.554, -3.611], [2.552, 5.107, -3.604], [5.11, 0.006, -3.596], [5.11, 2.554, -3.611], [5.111, 5.106, -3.604], [2.555, 1.278, -2.71], [2.555, 3.832, -2.71], [2.555, 6.387, -2.71], [5.11, 1.278, -2.71], [5.11, 3.832, -2.71], [5.11, 6.387, -2.71], [3.832, 6.387, -1.807], [3.832, 1.278, -1.807], [3.832, 3.832, -1.807], [1.278, 6.387, -1.807], [1.278, 1.278, -1.807], [1.278, 3.832, -1.807], [3.832, 7.665, -0.903], [3.832, 2.555, -0.903], [3.832, 5.11, -0.903], [1.278, 7.665, -0.903], [1.278, 2.555, -0.903], [1.278, 5.11, -0.903], [0.0, 5.11, 0.0], [0.0, 0.0, 0.0], [0.0, 2.555, 0.0], [2.555, 5.11, 0.0], [2.555, 0.0, 0.0], [2.555, 2.555, 0.0], [0.0, 6.387, 0.903], [0.0, 1.278, 0.903], [0.0, 3.832, 0.903], [2.555, 6.387, 0.903], [2.555, 1.278, 0.903], [2.555, 3.832, 0.903], [1.278, 3.832, 1.807], [1.278, 6.387, 1.807], [1.278, 1.278, 1.807], [3.832, 3.832, 1.807], [3.832, 6.387, 1.807], [3.832, 1.278, 1.807], [1.278, 5.11, 2.71], [1.278, 7.665, 2.71], [1.278, 2.555, 2.71], [3.832, 5.11, 2.71], [3.832, 7.665, 2.71], [3.832, 2.555, 2.71], [2.554, 2.553, 3.603], [2.553, 5.119, 3.6], [2.555, -0.004, 3.606], [0.002, 2.545, 3.608], [0.003, 5.111, 3.589], [0.002, 0.012, 3.599], [0.005, 6.399, 4.472], [5.109, 3.823, 4.499], [2.554, 6.392, 4.514], [2.548, 3.84, 4.506], [2.553, 1.267, 4.53], [5.112, 1.274, 4.551], [3.87, 6.383, 5.366], [3.83, 3.831, 5.368], [1.246, 6.391, 5.382], [1.272, 3.83, 5.384], [3.805, 1.279, 5.431], [1.307, 1.283, 5.444], [3.861, 5.13, 6.261], [1.246, 5.143, 6.278], [3.803, 2.572, 6.328], [3.853, 7.593, 6.341], [1.288, 2.558, 6.357], [1.282, 7.617, 6.379], [5.103, 4.83, 7.056], [2.554, 2.92, 7.115], [5.114, 0.272, 7.109], [2.569, 5.319, 7.182], [2.587, 7.18, 7.23], [5.069, 2.563, 7.33], [2.589, 4.034, 8.035], [5.05, 3.867, 8.081], [5.054, 1.259, 8.117], [3.1, 0.804, 9.253], [1.362, 3.757, 9.805], [5.128, 6.5, 10.818], [3.584, 4.344, 12.371], [1.67, 0.651, 12.684], [2.103, 5.886, 14.511], [4.574, 2.0, 14.282], [1.481, 3.127, 16.273], [4.281, 7.028, 16.44], [1.96, 0.593, 18.016], [4.439, 4.364, 18.074]]}, "structure_relaxed_in_r2scan": {"lattice_angstrom": [[5.11, 0.0, 0.0], [0.0, 7.665, 0.0], [1.165, -0.436, 31.273]], "species": ["Bi", "Bi", "Bi", "Bi", "N", "N", "N", "B", "B", "B", "B", "B", "B", "N", "N", "N", "N", "N", "N", "B", "B", "B", "B", "B", "B", "N", "N", "N", "N", "N", "N", "B", "B", "B", "B", "B", "B", "N", "N", "N", "N", "N", "N", "B", "B", "B", "B", "B", "B", "N", "N", "N", "N", "N", "N", "B", "B", "B", "B", "B", "B", "N", "N", "N", "N", "N", "N", "B", "B", "B", "B", "B", "B", "N", "N", "N", "N", "N", "N", "B", "B", "B", "B", "B", "B", "N", "N", "N", "N", "N", "N", "B", "B", "B", "B", "B", "B", "N", "N", "N", "N", "N", "N", "B", "B", "B", "B", "B", "B", "N", "N", "N", "Bi", "Bi", "Bi", "Bi", "Bi", "Bi", "Bi", "Bi", "Bi", "Bi", "Bi"], "cartesian_positions_angstrom": [[0.218, 6.108, -11.476], [1.269, 2.989, -10.326], [3.839, 1.314, -9.969], [3.836, 5.083, -8.874], [1.276, 2.506, -8.153], [3.83, 2.681, -8.166], [3.833, 7.529, -8.061], [2.541, 2.592, -7.376], [0.009, 2.593, -7.373], [0.378, 5.102, -7.165], [2.806, 7.659, -7.061], [2.136, 5.1, -7.143], [4.858, 7.655, -7.053], [0.007, 1.265, -6.343], [2.551, 1.264, -6.344], [2.534, 3.83, -6.331], [0.02, 3.826, -6.326], [2.511, 6.403, -6.309], [0.036, 6.402, -6.302], [3.833, 3.841, -5.482], [1.279, 1.276, -5.437], [3.834, 1.296, -5.412], [1.271, 3.801, -5.423], [3.83, 6.362, -5.4], [1.271, 6.423, -5.373], [3.832, 2.559, -4.531], [3.83, 7.662, -4.51], [3.834, 5.104, -4.526], [1.279, 2.543, -4.513], [1.278, 5.113, -4.506], [1.276, 0.018, -4.493], [2.554, 0.005, -3.604], [2.556, 2.553, -3.621], [2.552, 5.106, -3.616], [5.108, 0.005, -3.604], [5.11, 2.553, -3.621], [5.114, 5.107, -3.616], [2.555, 1.278, -2.71], [2.555, 3.832, -2.71], [2.555, 6.387, -2.71], [5.11, 1.278, -2.71], [5.11, 3.832, -2.71], [5.11, 6.387, -2.71], [3.832, 6.387, -1.807], [3.832, 1.278, -1.807], [3.832, 3.832, -1.807], [1.278, 6.387, -1.807], [1.278, 1.278, -1.807], [1.278, 3.832, -1.807], [3.832, 7.665, -0.903], [3.832, 2.555, -0.903], [3.832, 5.11, -0.903], [1.278, 7.665, -0.903], [1.278, 2.555, -0.903], [1.278, 5.11, -0.903], [0.0, 5.11, 0.0], [0.0, 0.0, 0.0], [0.0, 2.555, 0.0], [2.555, 5.11, 0.0], [2.555, 0.0, 0.0], [2.555, 2.555, 0.0], [0.0, 6.387, 0.903], [0.0, 1.278, 0.903], [0.0, 3.832, 0.903], [2.555, 6.387, 0.903], [2.555, 1.278, 0.903], [2.555, 3.832, 0.903], [1.278, 3.832, 1.807], [1.278, 6.387, 1.807], [1.278, 1.278, 1.807], [3.832, 3.832, 1.807], [3.832, 6.387, 1.807], [3.832, 1.278, 1.807], [1.278, 5.11, 2.71], [1.278, 7.665, 2.71], [1.278, 2.555, 2.71], [3.832, 5.11, 2.71], [3.832, 7.665, 2.71], [3.832, 2.555, 2.71], [2.553, 2.553, 3.612], [2.552, 5.119, 3.612], [2.554, -0.002, 3.616], [0.001, 2.549, 3.62], [0.002, 5.107, 3.601], [0.001, 0.006, 3.612], [0.002, 6.393, 4.478], [5.112, 3.821, 4.51], [2.553, 6.394, 4.508], [2.548, 3.833, 4.508], [2.555, 1.272, 4.531], [5.114, 1.279, 4.547], [3.864, 6.383, 5.386], [3.825, 3.824, 5.4], [1.246, 6.396, 5.401], [1.278, 3.822, 5.417], [3.806, 1.284, 5.451], [1.309, 1.282, 5.466], [3.86, 5.129, 6.269], [1.25, 5.146, 6.286], [3.8, 2.568, 6.342], [3.848, 7.597, 6.343], [1.29, 2.551, 6.368], [1.285, 7.62, 6.378], [5.107, 4.841, 7.052], [2.554, 2.868, 7.198], [5.112, 0.267, 7.104], [2.573, 5.318, 7.202], [2.584, 7.205, 7.25], [5.076, 2.562, 7.338], [2.585, 4.055, 8.066], [5.053, 3.876, 8.071], [5.057, 1.251, 8.113], [3.041, 0.909, 9.172], [1.32, 3.8, 9.833], [5.102, 6.532, 10.77], [3.589, 4.378, 12.346], [1.738, 0.636, 12.628], [2.134, 5.92, 14.508], [4.598, 1.992, 14.175], [1.46, 3.121, 16.206], [4.362, 7.023, 16.388], [2.139, 0.654, 18.045], [4.422, 4.367, 18.022]]}}], "run_times": ["structure search with the learned potential PET-MAD, 2 runs (123 to 147 atoms): 805 to 809 s each on 16 vCPUs (AMD EPYC, Intel Xeon).", "r²SCAN relaxation in our DFT code, 2 runs (123 to 147 atoms): 158 to 314 s each on 16 vCPUs (AMD EPYC).", "r²SCAN single point in our DFT code (147 atoms): 480 s on 16 vCPUs (AMD EPYC).", "r²SCAN single point in our DFT code (123 atoms): 85 s on 16 vCPUs (AMD EPYC)."]}